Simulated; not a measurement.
{"formula": "Nb2CrIr9", "space_group": "P4/mmm", "property": "orbital make-up of the electronic states", "method": {"name": "r²SCAN, with Löwdin's projections of the states", "program": "our DFT code", "known_error": "In our tests on 61 crystals, our DFT code and VASP agreed within 0.05 eV on a centre and 1 point on a share nine times in ten, but another choice of orbitals often changes a share by 10 to 60% of itself, and typically moves a centre by 0.1 eV, or by 0.3 for an early metal's d and 0.7 for a metal's p."}, "notes": ["Our DFT code projects the states on free atoms' orbitals, made orthogonal by Löwdin's method, and our own script averages over energy, so counts and shares are approximate.", "A shell's centre is the mean energy of the middle 80% of its filled states, over all its element's atoms, and its marks are the means around their 10% and 90% points. Its count includes its share of the bonds, so a formally empty shell has one too.", "Energies are from the Fermi level, and states are counted down to −12 eV, or −17 for Nb 4d and Cr 3d. A shell may have gaps between its marks, so its centre is a mean and needn't be a level. Weight in a distant band can pull a mark far out, and the centre too.", "Densities of states are of both spins, and are converged to about 5%, except beside narrow peaks and in dips. Those at the Fermi level are averaged over about 0.1 eV, so beside a steep edge they take in its tail.", "The rest of the states lies in shells that aren't named, such as most elements' outer s, or in no orbital, as between the atoms. Most metals' empty p shells aren't projected on, so their neighbours' counts and shares take in part of that weight.", "These states are calculated without spin–orbit coupling, which would split Ir 5d.", "The remaining notes are on the crystal's structure and ground state.", "r²SCAN puts the magnetic metals Cr, Fe and Co too low in energy beside many of their compounds, so one that has been made can seem unstable, most of all where that element is among its competing phases.", "r²SCAN can give a metal moments that are too large, or that the real one lacks, and can choose the wrong order."], "caution": "The crystal's structure or ground state is in some doubt; see the notes after the results.", "structure": {"cell": {"a": 3.873, "c": 11.603}, "sites": [["Nb", "2g", 0, 0, 0.3299], ["Cr", "1a", 0, 0, 0], ["Ir", "1c", 0.5, 0.5, 0], ["Ir", "2e", 0, 0.5, 0.5], ["Ir", "2h", 0.5, 0.5, 0.332], ["Ir", "4i", 0, 0.5, 0.1628]], "relaxed_in": "r²SCAN", "starting_structure": "a calculated one from the Alexandria database"}, "values": {"filled_shells": {"Nb 4d": {"electrons_per_atom": 4.1, "centre_eV": -3.74, "lower_mark_eV": -6.6, "upper_mark_eV": -1.0}, "Cr 3d": {"electrons_per_atom": 4.9, "centre_eV": -2.42, "lower_mark_eV": -5.6, "upper_mark_eV": -0.5}, "Ir 5d": {"electrons_per_atom": 7.9, "centre_eV": -3.59, "lower_mark_eV": -6.2, "upper_mark_eV": -1.0}}, "states_at_the_fermi_level_per_eV_per_atom": 0.53, "mean_states_per_eV_per_atom_in_ranges_from_the_fermi_level": {"−1.5 to 0 eV": 0.9, "−0.3 to 0 eV": 0.6, "0 to 0.3 eV": 0.54, "0 to 1.5 eV": 0.63}, "shares_at_the_fermi_level_percent": {"Ir 5d": 67, "Cr 3d": 15, "Nb 4d": 9, "the rest": 9}, "states_at_the_fermi_level_per_eV_per_atom_of_its_element": {"Nb 4d": 0.28, "Cr 3d": 0.96, "Ir 5d": 0.47}}, "ground_state": {"method": "r²SCAN", "program": "our DFT code", "energy_above_hull_meV_per_atom": 28, "magnetic_order": "ferromagnetic", "kind_of_order_is_decided_in_this_method": false}, "notes_on_the_results": {"notes": ["Within 1.5 eV of the Fermi level the density of states, per eV and atom and averaged over about 0.1 eV, is highest (1.34) at −1.45 eV. Within 1.5 eV of the Fermi level it is lowest (0.52) at +0.10 eV.", "The remaining notes are on the crystal's structure and ground state.", "The magnetic order is undecided, since the lowest states are too close to rank with confidence."]}, "run_times": {"this_property": ["Our DFT code, r²SCAN single point with density of states (12 atoms, 243 k-points, 1,734-point k-mesh for the density of states, spin-polarised): 97 s on 16 vCPUs (Intel Xeon)."]}}